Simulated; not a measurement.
{"title": "Infrared bands before and after a step. Dissociative adsorption, on bare Ge(100), with buckled dimers (p(2×2)): Hf(NMe₂)₄ dissociates at its bond to NMe₂", "sort": "dissociative adsorption", "process": "Steps of this sort occur in chemical vapour and atomic layer deposition. These molecules and this surface are one of many combinations that were calculated for comparison, and need not be a working process.", "equation": "Hf(NMe₂)₄ → Hf(NMe₂)₃* + NMe₂*", "notation": "A star marks what is bound to the surface. NMe₂ is dimethylamido.", "surface": "bare Ge(100), with buckled dimers (p(2×2))", "molecules": ["Hf(NMe₂)₄, tetrakis(dimethylamido)hafnium (TDMAH)"], "series": [{"series": "on several surfaces: Hf(NMe₂)₄ dissociates at its bond to NMe₂", "what_changes": "the surface", "here": "bare Ge(100), with buckled dimers (p(2×2))"}, {"series": "on bare Ge(100), with buckled dimers (p(2×2)): M(NMe₂)₄ dissociates at its bond to NMe₂", "what_changes": "the central atom M", "here": "Hf"}, {"series": "on bare Ge(100), with buckled dimers (p(2×2)): HfL₄ dissociates at its bond to L", "what_changes": "the ligand L", "here": "NMe₂"}, {"series": "on bare Ge(100), with buckled dimers (p(2×2)): Hf(NMe₂)₄ loses one NMe₂ after another, the first as it arrives from the gas", "what_changes": "the number of ligands already lost", "here": 0}], "method": {"structures": "The slab was cut from the bulk crystal, with 7 atomic layers and an H-capped back. The lowest 2 layers and their H are held. The cell has r²SCAN+rVV10's own lattice constants. The p(2×2) buckling stands in for the real face's closely related c(4×2). A learned potential (or in a few steps a rule) proposed the step's product, and r²SCAN+rVV10 in our DFT code relaxed it and the surface before the step. Lower forms may exist. The periodic cell is 11.31 by 11.31 Å at 90°, with about 10 Å of vacuum along z. For this record each method relaxed all but the 32 held atoms again, in that same cell, by our quasi-Newton optimiser on VASP's forces, to 0.015 eV/Å unless a doubt says otherwise.", "dft": "Plane-wave PAW DFT in VASP 6.6.1, with a cutoff of 520 eV, a 2×2 mesh of k-points shifted from Γ by 0.5 and 0.5 of a step, Gaussian smearing of 0.01 eV, a dipole correction, and no spin unless a note says so. The slab's Ge has no semicore shells, but for some or all of the atoms that move. A value is r²SCAN+rVV10's unless it names another method.", "vibrations": "Each method's force constants are from central differences of its forces, at ±0.03 Å, or ±0.015 Å for an H on C, N, O, F or another H. Only the atoms whose positions are listed move: the added and the reacting groups, some other groups whose bond to H the step stretches, shortens or turns, and some of the atoms that hold them. The others are held in place, and atoms that a translation of the slab relates share their constants.", "bands": "A band gathers nearby modes with one assignment, and gives their summed intensity and their mean wavenumber, weighted by the intensities of r²SCAN+rVV10's modes. Another method's modes, and those with every moving H replaced by D, are matched by overlap, and left out where that is poor. Modes under 300 cm⁻¹ aren't given, nor the slab's own, nor most that are dark because like groups move out of phase. A band's coupling is the kinetic energy that the held neighbours would have as free masses, as a share of its own. It's stated from 4%, where the band is less sure, and the band is left out from 8%, or from 30% for a ligand's own motion. Some that are given still lie among the slab's own phonons, and would mix with them.", "assignments": "Our code makes the assignments, by each bond's share of the potential energy and the bends' kinetic energies. Shares are rough for bends, and for bonds in a ring or a bridge, so a name with a share under half is unsure too. “On” lists a group's bonded neighbours, and a dash says nothing of a bond's order. Symmetric and antisymmetric compare a bridge's bonds to like atoms, and otherwise the like bonds of the atom that is named first. A skeletal bend changes the directions of the named atom's bonds to heavy atoms. Its share is scaled down above 1100 cm⁻¹, where such motion is mostly recoil. A force constant is the Cartesian one between the bond's two atoms, along the bond, and not a valence one.", "intensities": "An intensity is the usual double-harmonic one, per mole of cells, for only the named directions of the field. The normal one is from the slope of the whole cell's dipole, so it includes the slab's screening, and is that for a field in the vacuum. That slope is found from the forces in fields of ±0.1 V/Å. The in-plane one sums both directions, from PBEsol's Born charges by perturbation theory, with no dipole correction. These are rough on so few k-points, and what their sum misses zero by is taken off the slab's own heavy atoms. ", "anharmonicity": "“With anharmonicity” is an estimate for stretches of H, which takes each bond as a Morse oscillator whose exponent is from DFT's forces at ±0.06 Å, with one exponent for all of a carbon's H. It's rough for hydrogen-bonded groups."}, "known_errors": ["Against 31 measured bands of groups on semiconductors, r²SCAN+rVV10's wavenumbers (with anharmonicity for stretches of H, and otherwise harmonic) are a median 0.6% off, or 12 cm⁻¹, with 12 too high. 30 are within 6%, and the worst is 7% off. Of 23 differences of 20 cm⁻¹ or more between like bands, 23 have the right sign, and their median error is 30%. That passed our marks, which were a median of 2.5%, nine in ten within 6%, four signs in five, and differences to 50%.", "Intensities weren't checked on surfaces. In 21 measured bands of 8 small gases, r²SCAN+rVV10's are a median 18% off, and lie between 0.7 and 1.6 times the measured ones, which are themselves unsure by 10 to 20%.", "On 10 structures, letting one more shell of atoms move moved the bands above 1200 cm⁻¹ by a median of under 0.1% (at most 0.9%), and moved or split the lower ones by a median 0.7% (at most 7.4%). The former's intensities of over 10 km/mol changed by a median of under 1% (at most 87%).", "On 10 structures, a cutoff of 800 eV with finer grids (or on a metal a finer k-mesh and semicore shells) moved the bands above 1200 cm⁻¹ by a median 0.4% (at most 0.9%), and moved or split the lower ones by a median 0.2% (at most 2.1%). The former's intensities of over 10 km/mol changed by a median 3% (at most 25%).", "Wavenumbers are unscaled, and are for this one structure at rest, with its periodic images moving in phase. Overtones, Fermi resonances, line widths, temperature, other conformers and sites, and coupling to groups that are held are all left out."], "after_the_step": {"moving_atoms": "HfGe₄C₈H₂₄N₄", "modes_given": "83 of 123", "bands": [{"assignment": "antisymmetric C–H stretch of CH₃ on N", "at": "C74 C76 C83 C85 C92 C94 C101 C103", "modes": 11, "harmonic_per_cm": {"r²SCAN+rVV10": 3053, "rev-vdW-DF2": 2966, "PBEsol": 2970}, "range_per_cm": [3019, 3110], "by_field_per_cm": {"normal": 3041, "in_plane": 3055}, "with_anharmonicity_per_cm": 2920, "harmonic_with_D_per_cm": 2261, "normal_intensity_km_per_mol": {"r²SCAN+rVV10": 31, "rev-vdW-DF2": 27, "PBEsol": 34}, "in_plane_intensity_km_per_mol": {"PBEsol": 290}, "bond_Å": {"r²SCAN+rVV10": 1.095, "rev-vdW-DF2": 1.104, "PBEsol": 1.108}, "force_constant_eV_per_Å2": 29.1}, {"assignment": "antisymmetric C–H stretch of CH₃ on N", "at": "C94 C101", "modes": 2, "harmonic_per_cm": {"r²SCAN+rVV10": 3002, "rev-vdW-DF2": 2912, "PBEsol": 2906}, "range_per_cm": [2996, 3005], "with_anharmonicity_per_cm": 2872, "harmonic_with_D_per_cm": 2224, "normal_intensity_km_per_mol": {"r²SCAN+rVV10": 7.7, "rev-vdW-DF2": 9.4, "PBEsol": 22}, "in_plane_intensity_km_per_mol": {"PBEsol": 51}, "bond_Å": {"r²SCAN+rVV10": 1.1, "rev-vdW-DF2": 1.109, "PBEsol": 1.112}, "force_constant_eV_per_Å2": 27.9}, {"assignment": "C–H stretch of CH₃ on N", "at": "C74 C76 C92", "modes": 3, "harmonic_per_cm": {"r²SCAN+rVV10": 2971, "rev-vdW-DF2": 2882, "PBEsol": 2908}, "range_per_cm": [2968, 2978], "with_anharmonicity_per_cm": 2835, "harmonic_with_D_per_cm": 2191, "normal_intensity_km_per_mol": {"r²SCAN+rVV10": 42, "rev-vdW-DF2": 65, "PBEsol": 47}, "in_plane_intensity_km_per_mol": {"PBEsol": 120}, "bond_Å": {"r²SCAN+rVV10": 1.1, "rev-vdW-DF2": 1.11, "PBEsol": 1.111}, "force_constant_eV_per_Å2": 27.7}, {"assignment": "symmetric C–H stretch of CH₃ on N", "at": "C83 C85 C94 C101 C103", "modes": 5, "harmonic_per_cm": {"r²SCAN+rVV10": 2951, "rev-vdW-DF2": 2870, "PBEsol": 2857}, "range_per_cm": [2944, 2967], "with_anharmonicity_per_cm": 2820, "harmonic_with_D_per_cm": 2118, "normal_intensity_km_per_mol": {"r²SCAN+rVV10": 130, "rev-vdW-DF2": 100, "PBEsol": 87}, "in_plane_intensity_km_per_mol": {"PBEsol": 450}, "bond_Å": {"r²SCAN+rVV10": 1.099, "rev-vdW-DF2": 1.108, "PBEsol": 1.111}, "force_constant_eV_per_Å2": 28.2}, {"assignment": "C–H stretch of CH₃ on N", "at": "C74 C76", "modes": 2, "harmonic_per_cm": {"r²SCAN+rVV10": 2896, "rev-vdW-DF2": 2810, "PBEsol": 2798}, "range_per_cm": [2891, 2910], "with_anharmonicity_per_cm": 2760, "harmonic_with_D_per_cm": 2088, "normal_intensity_km_per_mol": {"r²SCAN+rVV10": 4.6, "rev-vdW-DF2": 2.9, "PBEsol": 2.6}, "in_plane_intensity_km_per_mol": {"PBEsol": 1100}, "bond_Å": {"r²SCAN+rVV10": 1.105, "rev-vdW-DF2": 1.114, "PBEsol": 1.117}, "force_constant_eV_per_Å2": 26.2}, {"assignment": "C–H stretch of CH₃ on N", "at": "C92", "modes": 1, "harmonic_per_cm": {"r²SCAN+rVV10": 2851, "rev-vdW-DF2": 2773, "PBEsol": 2822}, "with_anharmonicity_per_cm": 2722, "harmonic_with_D_per_cm": 2063, "normal_intensity_km_per_mol": {"r²SCAN+rVV10": 18, "rev-vdW-DF2": 14, "PBEsol": 0.4}, "in_plane_intensity_km_per_mol": {"PBEsol": 29}, "bond_Å": {"r²SCAN+rVV10": 1.108, "rev-vdW-DF2": 1.116, "PBEsol": 1.114}, "force_constant_eV_per_Å2": 25.1}, {"assignment": "antisymmetric deformation of CH₃ on N", "at": "C74 C76 C83 C85 C92 C94 C101 C103", "mixed_with": "umbrella of CH₃ on N (10%)", "modes": 16, "harmonic_per_cm": {"r²SCAN+rVV10": 1458, "rev-vdW-DF2": 1417, "PBEsol": 1394}, "range_per_cm": [1430, 1502], "by_field_per_cm": {"normal": 1478, "in_plane": 1457}, "harmonic_with_D_per_cm": 1051, "normal_intensity_km_per_mol": {"r²SCAN+rVV10": 22, "rev-vdW-DF2": 20, "PBEsol": 29}, "in_plane_intensity_km_per_mol": {"PBEsol": 360}}, {"assignment": "umbrella of CH₃ on N", "at": "C74 C76 C83 C85 C92 C94 C101 C103", "mixed_with": "antisymmetric deformation of CH₃ on N (17%)", "modes": 8, "harmonic_per_cm": {"r²SCAN+rVV10": 1423, "rev-vdW-DF2": 1380, "PBEsol": 1353}, "range_per_cm": [1405, 1451], "harmonic_with_D_per_cm": 1064, "normal_intensity_km_per_mol": {"r²SCAN+rVV10": 3.9, "rev-vdW-DF2": 2.5, "PBEsol": 4.8}, "in_plane_intensity_km_per_mol": {"PBEsol": 290}}, {"assignment": "rock of CH₃ on N", "at": "C74 C76 C83 C85 C92 C94 C101 C103", "share_percent": 66, "mixed_with": "antisymmetric deformation of CH₃ on N (16%)", "modes": 4, "harmonic_per_cm": {"r²SCAN+rVV10": 1274, "rev-vdW-DF2": 1233, "PBEsol": 1229}, "range_per_cm": [1236, 1280], "harmonic_with_D_per_cm": 1176, "normal_intensity_km_per_mol": {"r²SCAN+rVV10": 16, "rev-vdW-DF2": 15, "PBEsol": 19}, "in_plane_intensity_km_per_mol": {"PBEsol": 420}}, {"assignment": "antisymmetric N–C stretch of CH₃ on N", "at": "C74 C76 C83 C85 C92 C94 C101 C103", "share_percent": 69, "mixed_with": "rock of CH₃ on N (14%)", "modes": 4, "harmonic_per_cm": {"r²SCAN+rVV10": 1168, "rev-vdW-DF2": 1145, "PBEsol": 1173}, "range_per_cm": [1133, 1185], "by_field_per_cm": {"normal": 1161, "in_plane": 1169}, "harmonic_with_D_per_cm": 1168, "normal_intensity_km_per_mol": {"r²SCAN+rVV10": 18, "rev-vdW-DF2": 13, "PBEsol": 8.2}, "in_plane_intensity_km_per_mol": {"PBEsol": 410}, "bond_Å": {"r²SCAN+rVV10": 1.454, "rev-vdW-DF2": 1.458, "PBEsol": 1.448}, "force_constant_eV_per_Å2": 19.7}, {"assignment": "rock of CH₃ on N", "at": "C74 C76 C83 C85 C92 C94 C101 C103", "modes": 4, "harmonic_per_cm": {"r²SCAN+rVV10": 1150, "rev-vdW-DF2": 1113, "PBEsol": 1097}, "range_per_cm": [1138, 1166], "by_field_per_cm": {"normal": 1143, "in_plane": 1150}, "harmonic_with_D_per_cm": 930, "normal_intensity_km_per_mol": {"r²SCAN+rVV10": 6.9, "rev-vdW-DF2": 8.1, "PBEsol": 6.3}, "in_plane_intensity_km_per_mol": {"PBEsol": 140}}, {"assignment": "rock of CH₃ on N", "at": "C74 C76 C83 C85 C92 C94 C101 C103", "mixed_with": "antisymmetric N–C stretch of CH₃ on N (9%)", "modes": 7, "harmonic_per_cm": {"r²SCAN+rVV10": 1079, "rev-vdW-DF2": 1045, "PBEsol": 1032}, "range_per_cm": [1064, 1102], "harmonic_with_D_per_cm": 830, "normal_intensity_km_per_mol": {"r²SCAN+rVV10": 2.7, "rev-vdW-DF2": 2.1, "PBEsol": 0.6}, "in_plane_intensity_km_per_mol": {"PBEsol": 34}}, {"assignment": "antisymmetric N–C stretch of CH₃ on N", "at": "C83 C85", "share_percent": 55, "mixed_with": "rock of CH₃ on N (26%)", "modes": 1, "harmonic_per_cm": {"r²SCAN+rVV10": 1043, "rev-vdW-DF2": 1016, "PBEsol": 1016}, "normal_intensity_km_per_mol": {"r²SCAN+rVV10": 1.7, "rev-vdW-DF2": 1.1, "PBEsol": 0.2}, "in_plane_intensity_km_per_mol": {"PBEsol": 2.8}, "bond_Å": {"r²SCAN+rVV10": 1.474, "rev-vdW-DF2": 1.477, "PBEsol": 1.465}, "force_constant_eV_per_Å2": 17.7}, {"assignment": "symmetric N–C stretch of CH₃ on N", "at": "C74 C76 C92 C94 C101 C103", "share_percent": 75, "modes": 3, "harmonic_per_cm": {"r²SCAN+rVV10": 956, "rev-vdW-DF2": 931, "PBEsol": 946}, "range_per_cm": [953, 973], "by_field_per_cm": {"normal": 970, "in_plane": 955}, "harmonic_with_D_per_cm": 827, "normal_intensity_km_per_mol": {"r²SCAN+rVV10": 48, "rev-vdW-DF2": 46, "PBEsol": 41}, "in_plane_intensity_km_per_mol": {"PBEsol": 430}, "bond_Å": {"r²SCAN+rVV10": 1.45, "rev-vdW-DF2": 1.454, "PBEsol": 1.444}, "force_constant_eV_per_Å2": 20.0}, {"assignment": "symmetric N–C stretch of CH₃ on N", "at": "C83 C85", "modes": 1, "harmonic_per_cm": {"r²SCAN+rVV10": 908, "rev-vdW-DF2": 888, "PBEsol": 902}, "harmonic_with_D_per_cm": 808, "normal_intensity_km_per_mol": {"r²SCAN+rVV10": 1.8, "rev-vdW-DF2": 1.6, "PBEsol": 2.8}, "in_plane_intensity_km_per_mol": {"PBEsol": 160}, "bond_Å": {"r²SCAN+rVV10": 1.474, "rev-vdW-DF2": 1.477, "PBEsol": 1.465}, "force_constant_eV_per_Å2": 17.6}, {"assignment": "symmetric Hf–N stretch of N on two C and Hf", "at": "N102", "share_percent": 38, "mixed_with": "rock of CH₃ on N (23%); symmetric N–C stretch of CH₃ on N (19%)", "modes": 1, "harmonic_per_cm": {"r²SCAN+rVV10": 554, "rev-vdW-DF2": 534, "PBEsol": 535}, "harmonic_with_D_per_cm": 500, "normal_intensity_km_per_mol": {"r²SCAN+rVV10": 10, "rev-vdW-DF2": 4.9, "PBEsol": 11}, "in_plane_intensity_km_per_mol": {"PBEsol": 1.8}, "bond_Å": {"r²SCAN+rVV10": 1.997, "rev-vdW-DF2": 2.01, "PBEsol": 2.0}, "force_constant_eV_per_Å2": 20.2}, {"assignment": "Hf–N stretch of N on two C and Hf", "at": "N93", "share_percent": 44, "mixed_with": "rock of CH₃ on N (25%); symmetric N–C stretch of CH₃ on N (17%)", "modes": 1, "harmonic_per_cm": {"r²SCAN+rVV10": 552, "rev-vdW-DF2": 536, "PBEsol": 529}, "harmonic_with_D_per_cm": 490, "normal_intensity_km_per_mol": {"r²SCAN+rVV10": 0.6, "rev-vdW-DF2": 2.6, "PBEsol": 0.1}, "in_plane_intensity_km_per_mol": {"PBEsol": 70}, "bond_Å": {"r²SCAN+rVV10": 1.996, "rev-vdW-DF2": 2.007, "PBEsol": 1.997}, "force_constant_eV_per_Å2": 20.1}, {"assignment": "Ge–N stretch of N on two C and Ge", "at": "N75", "share_percent": 41, "modes": 1, "harmonic_per_cm": {"r²SCAN+rVV10": 548, "rev-vdW-DF2": 522, "PBEsol": 527}, "harmonic_with_D_per_cm": 486, "normal_intensity_km_per_mol": {"r²SCAN+rVV10": 0.1, "rev-vdW-DF2": 1.7, "PBEsol": 0.1}, "in_plane_intensity_km_per_mol": {"PBEsol": 7.6}, "bond_Å": {"r²SCAN+rVV10": 1.883, "rev-vdW-DF2": 1.9, "PBEsol": 1.884}, "force_constant_eV_per_Å2": 13.2}, {"assignment": "Hf–N stretch of N on two C, Ge and Hf", "at": "N84", "share_percent": 35, "mixed_with": "skeletal bend at N on two C, Ge and Hf (28%); skeletal bend at Ge on three Ge and N (20%)", "modes": 1, "harmonic_per_cm": {"r²SCAN+rVV10": 493, "rev-vdW-DF2": 474, "PBEsol": 466}, "harmonic_with_D_per_cm": 444, "normal_intensity_km_per_mol": {"r²SCAN+rVV10": 1.6, "rev-vdW-DF2": 0.6, "PBEsol": 2.7}, "in_plane_intensity_km_per_mol": {"PBEsol": 370}, "bond_Å": {"r²SCAN+rVV10": 2.226, "rev-vdW-DF2": 2.23, "PBEsol": 2.208}, "force_constant_eV_per_Å2": 7.8}, {"assignment": "skeletal bend at N on two C, Ge and Hf", "at": "N84", "share_percent": 33, "mixed_with": "Ge–N stretch of N on two C, Ge and Hf (29%); skeletal bend at Hf on two Ge and three N (20%)", "modes": 1, "harmonic_per_cm": {"r²SCAN+rVV10": 460, "rev-vdW-DF2": 433, "PBEsol": 446}, "harmonic_with_D_per_cm": 407, "normal_intensity_km_per_mol": {"r²SCAN+rVV10": 3.0, "rev-vdW-DF2": 2.9, "PBEsol": 2.5}, "in_plane_intensity_km_per_mol": {"PBEsol": 30}}, {"assignment": "skeletal bend at N on two C and Ge", "at": "N75", "share_percent": 37, "mixed_with": "Ge–N stretch of N on two C and Ge (24%); skeletal bend at Ge on three Ge and N (16%)", "modes": 1, "harmonic_per_cm": {"r²SCAN+rVV10": 355, "rev-vdW-DF2": 333, "PBEsol": 327}, "harmonic_with_D_per_cm": 309, "normal_intensity_km_per_mol": {"r²SCAN+rVV10": 1.5, "rev-vdW-DF2": 1.6, "PBEsol": 1.1}, "in_plane_intensity_km_per_mol": {"PBEsol": 23}}, {"assignment": "torsion of CH₃ on N", "at": "C83 C94 C103", "share_percent": 56, "mixed_with": "skeletal bend at Hf on two Ge and three N (14%)", "modes": 4, "harmonic_per_cm": {"r²SCAN+rVV10": 328, "rev-vdW-DF2": 309, "PBEsol": 301}, "range_per_cm": [303, 340], "normal_intensity_km_per_mol": {"r²SCAN+rVV10": 4.5, "rev-vdW-DF2": 2.5, "PBEsol": 1.9}, "in_plane_intensity_km_per_mol": {"PBEsol": 89}}, {"assignment": "skeletal bend at Ge on three Ge and N", "at": "Ge53", "share_percent": 30, "mixed_with": "motion of the slab's own bonds (32%); skeletal bend at N on two C and Ge (19%)", "modes": 1, "harmonic_per_cm": {"r²SCAN+rVV10": 305, "rev-vdW-DF2": 291, "PBEsol": 289}, "harmonic_with_D_per_cm": 284, "normal_intensity_km_per_mol": {"r²SCAN+rVV10": 0.1, "rev-vdW-DF2": 0.0, "PBEsol": 0.2}, "in_plane_intensity_km_per_mol": {"PBEsol": 66}}], "agreement": "rev-vdW-DF2's wavenumbers lie a mean 3.5% below r²SCAN+rVV10's, and it agrees on the order of 50 of 50 pairs of bands 20 to 200 cm⁻¹ apart. PBEsol's wavenumbers lie a mean 3.6% below r²SCAN+rVV10's, and it agrees on the order of 48 of 50 pairs of bands 20 to 200 cm⁻¹ apart.", "positions_Å": "Ge47 9.95 9.76 12.77; Ge50 9.00 7.88 14.19; Ge53 10.82 6.17 13.96; Ge55 12.00 10.67 13.91; Hf73 9.60 9.83 15.95; C74 12.56 5.17 15.94; N75 11.31 5.88 15.76; C76 10.27 5.34 16.61; H77 12.89 5.25 16.99; H78 12.49 4.09 15.71; H79 13.35 5.59 15.31; H80 10.04 4.28 16.40; H81 9.34 5.91 16.48; H82 10.57 5.41 17.66; C83 10.57 12.61 15.44; N84 11.23 11.32 15.68; C85 12.27 11.49 16.72; H86 11.29 13.37 15.10; H87 9.80 12.51 14.67; H88 10.09 12.99 16.36; H89 12.85 10.57 16.81; H90 11.80 11.72 17.68; H91 12.94 12.31 16.45; C92 6.55 10.41 16.08; N93 7.90 10.73 16.49; C94 7.94 11.75 17.52; H95 6.55 9.67 15.27; H96 6.04 11.32 15.71; H97 5.95 10.02 16.91; H98 8.95 11.85 17.93; H99 7.63 12.73 17.13; H100 7.28 11.48 18.36; C101 9.40 8.85 18.91; N102 10.14 8.98 17.67; C103 11.48 8.41 17.78; H104 8.40 9.27 18.81; H105 9.30 7.79 19.18; H106 9.91 9.35 19.74; H107 12.00 8.42 16.82; H108 12.08 8.95 18.51; H109 11.43 7.35 18.08"}, "difference_spectrum": {"about": "r²SCAN+rVV10's harmonic spectrum of the moving groups alone, after the step less before, for a field along the normal, with Gaussian lines 20 cm⁻¹ wide at half height. These are its largest peaks above 1010 cm⁻¹ that come from the bands given, each as the km/mol of one line of the same height. A band that only shifts makes a loss beside a gain, though one of the two can be too low or too weak to be listed. Gases aren't included. Nor are any groups that were held, whose intensities can change by as much or more, as an adsorbate screens or turns them.", "peaks": [{"per_cm": 3043, "gain": 12, "mostly": "antisymmetric C–H stretch of CH₃ on N"}, {"per_cm": 3030, "gain": 13, "mostly": "antisymmetric C–H stretch of CH₃ on N"}, {"per_cm": 2951, "gain": 100, "mostly": "symmetric C–H stretch of CH₃ on N"}, {"per_cm": 2910, "gain": 4.5, "mostly": "C–H stretch of CH₃ on N"}, {"per_cm": 2851, "gain": 18, "mostly": "C–H stretch of CH₃ on N"}, {"per_cm": 1499, "gain": 6.8, "mostly": "antisymmetric deformation of CH₃ on N"}, {"per_cm": 1470, "gain": 9.8, "mostly": "antisymmetric deformation of CH₃ on N"}, {"per_cm": 1413, "gain": 2.3, "mostly": "umbrella of CH₃ on N"}, {"per_cm": 1276, "gain": 14, "mostly": "rock of CH₃ on N"}, {"per_cm": 1163, "gain": 15, "mostly": "antisymmetric N–C stretch of CH₃ on N"}, {"per_cm": 1075, "gain": 2.3, "mostly": "rock of CH₃ on N"}, {"per_cm": 1043, "gain": 1.7, "mostly": "antisymmetric N–C stretch of CH₃ on N"}]}, "notes": ["In PBEsol's structure after the step, bonds point up to 47° away from their directions in r²SCAN+rVV10's (most of all C94–H99), so the two methods' values are for different conformers.", "No bands were calculated before the step, where the reacting site has only bare atoms."], "run_times": ["r²SCAN+rVV10 relaxation in VASP, after a rough warm-up in PBEsol (109 atoms): 1,895 s on 32 vCPUs (AMD EPYC).", "r²SCAN+rVV10 force constants and dipole derivatives by finite differences in VASP, after a rough warm-up in PBEsol, 14 runs (109 atoms): 2,073 to 12,384 s each on 32 vCPUs (AMD EPYC, Intel Xeon).", "r²SCAN+rVV10 forces in two fields along the normal in VASP, after a rough warm-up in PBEsol (109 atoms): 946 s on 32 vCPUs (AMD EPYC).", "rev-vdW-DF2 relaxation in VASP, after a rough warm-up in PBEsol (109 atoms): 4,018 s on 16 vCPUs (AMD EPYC).", "rev-vdW-DF2 force constants and dipole derivatives by finite differences in VASP, after a rough warm-up in PBEsol, 7 runs (109 atoms): 7,954 to 13,752 s each on 16 vCPUs (AMD EPYC, Intel Xeon).", "rev-vdW-DF2 forces in two fields along the normal in VASP, after a rough warm-up in PBEsol (109 atoms): 972 s on 16 vCPUs (AMD EPYC).", "PBEsol relaxation in VASP, after a rough warm-up in PBEsol, 2 runs (109 atoms): 1,709 to 7,919 s each on 16 vCPUs (AMD EPYC).", "PBEsol force constants and dipole derivatives by finite differences in VASP, after a rough warm-up in PBEsol, 7 runs (109 atoms): 5,926 to 9,086 s each on 16 vCPUs (AMD EPYC).", "PBEsol Born charges by perturbation theory in VASP, after a rough warm-up in PBEsol (109 atoms): 4,145 s on 16 vCPUs (AMD EPYC).", "PBEsol forces in two fields along the normal in VASP, after a rough warm-up in PBEsol (109 atoms): 788 s on 16 vCPUs (AMD EPYC)."]}